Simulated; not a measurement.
{"formula": "TaCoRu2", "space_group": "P4/mmm", "property": "Bader charges", "method": {"name": "r²SCAN, with Bader's analysis of the density", "program": "our DFT code", "known_error": "In our tests on over 100 crystals, our DFT code's and VASP's mean charges of an element differed by 0.01 e in the median, and by about 0.3 e at most, in perchlorates, where our DFT code's match a calculation with all the electrons."}, "notes": ["A Bader charge is not an oxidation state: in a salt it's usually smaller, and in an alloy it also counts how the atoms share the space.", "Our own script averages the atoms' charges, and gives any maximum of the density on a bond between two like atoms of a non-metal or metalloid to those atoms.", "Electrons between the atoms, as in an electride, count as an atom's unless the density has a maximum there.", "The values leave out spin–orbit coupling.", "The remaining notes are on the crystal's structure and ground state.", "r²SCAN puts the magnetic metals Cr, Fe and Co too low in energy beside many of their compounds, so one that has been made can seem unstable, most of all where that element is among its competing phases.", "r²SCAN can give a metal moments that are too large, or that the real one lacks, and can choose the wrong order."], "caution": "The crystal's structure or ground state is in some doubt; see the notes after the results.", "values": {"mean_charges_e": {"Ta": 1.38, "Co": -0.15, "Ru": -0.61}, "mean_basin_volumes_Å3": {"Ta": 12.3, "Co": 11.6, "Ru": 15.6}}, "structure": {"cell": {"a": 3.845, "c": 3.732}, "sites": [["Ta", "1a", 0, 0, 0], ["Co", "1c", 0.5, 0.5, 0], ["Ru", "2e", 0, 0.5, 0.5]], "relaxed_in": "r²SCAN", "starting_structure": "a calculated one from the Alexandria database"}, "ground_state": {"method": "r²SCAN", "program": "our DFT code", "energy_above_hull_meV_per_atom": 98, "magnetic_order": "antiferromagnetic"}, "notes_on_the_results": {"notes": ["The remaining notes are on the crystal's structure and ground state.", "In its magnetic order, a distortion strains the crystal by up to 0.5%, which is averaged out in the structure that is given."]}, "run_times": {"this_property": ["Our DFT code, r²SCAN single point with Bader charges (8 atoms, 1,872 k-points, spin-polarised): 83 s on 16 vCPUs (AMD EPYC)."]}}